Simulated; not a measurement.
{"formula": "KLiYF5", "space_group": "P2_1/c", "property": "point defect", "of": {"defect": "Mg on Li's site"}, "method": {"name": "HSE06 supercell at one k-point, with the atoms held where r²SCAN left them after a search in PBEsol, and corrected for its size", "program": "VASP 6.6.1, with our DFT code for the band gap and the permittivities, and pydefect 0.10.1 for the correction"}, "notes": ["Charges from +1 to −3 were calculated, in a supercell of 96 atoms whose images lie 10.6 Å apart. There, at one mean-value k-point, away from Γ, VASP relaxed 20 defect structures with PBEsol, and then, with r²SCAN, the best at each charge that the defect held. A relaxation stops, often at its first step in the second functional, once it is predicted to gain under 4 meV more in the first or 8 meV in the second, and that gain is counted. One that runs out of steps may have up to 50 meV left. The size correction (after Kumagai and Oba) uses a static permittivity of 6.5 to 6.7 by axis.", "This Mg has its usual valence at a charge of +1, so at −1 the last electrons may be trapped on the host's atoms beside it, or lie in its own 3s shell. Only the nearest neighbours are listed, so longer bonds may be left out.", "The remaining notes are on the crystal's structure and ground state.", "The gap of a halide in r²SCAN is typically 25 to 35% too narrow, by our tests."], "caution": "Some of these results are doubtful; see the notes after them.", "values": {"host_band_gap_eV": 9.56, "stable_charges": null, "transition_levels": [{"charges": "+1/-1", "above_valence_band_eV": null, "below_conduction_band_eV": null}]}, "structure": {"cell": {"a": 6.447, "b": 11.697, "c": 6.269, "beta": 113.58}, "sites": [["K", "4e", 0.0551, 0.1508, 0.0408], ["Li", "4e", 0.4394, 0.745, 0.5391], ["Y", "4e", 0.3176, 0.5026, 0.18], ["F", "4e", 0.044, 0.5095, 0.8249], ["F", "4e", 0.276, 0.6966, 0.2218], ["F", "4e", 0.2908, 0.175, 0.7834], ["F", "4e", 0.3345, 0.5331, 0.549], ["F", "4e", 0.4619, 0.1058, 0.4627]], "relaxed_in": "r²SCAN", "starting_structure": "a measured one from the Crystallography Open Database"}, "ground_state": {"method": "r²SCAN", "program": "our DFT code", "energy_above_hull_meV_per_atom": 0, "magnetic_order": "none"}, "notes_on_the_results": {"notes": ["VASP then ran HSE06 on five of the defect's structures and on the perfect cell, with the atoms held. Those are the states that were stable in r²SCAN or might become so, and the hybrid hasn't tested any other charge. The valence-band top is the perfect cell's highest level, moved by r²SCAN's step from its k-point to the true top, and the gap of 9.6 eV is HSE06's by our DFT code.", "The study in r²SCAN has these doubts. At a charge of −1, but for the move of the conduction-band bottom to HSE06's, electrons are bound hardly more deeply than in the perfect crystal, if at all, and may lie on the host. So that charge isn't counted. At a charge of −2, but for the move of the conduction-band bottom to HSE06's, electrons are bound hardly more deeply than in the perfect crystal, if at all, and may lie on the host. So that charge isn't counted. Whether a charge more negative than +1 is stable isn't known, since that turns on an energy that this method can't give. The hybrid ran only on its structures, so a level beside a charge of −1 and −2 isn't settled here either.", "As the Fermi level rises through the gap, the defect's charge seems to go from +1 to −1. (+1/−1) isn't settled, and came out 8.46 eV above the valence-band top and 1.11 eV below the conduction-band bottom. It takes more than one electron at once (negative U), and there the charge 0 lies 0.19 eV higher.", "Counting from the valence-band top, the study from r²SCAN's energies, in the same gap, has (+1/−1) at 8.46 eV; (−1/−2) at 9.55 eV; (−2/−3) at 9.56 eV. Not all of that study's levels are settled.", "At a charge of +1, it has 5 F at 1.89 to 2.02 Å, where Li had 4 F at 1.84 to 1.96 Å. At a charge of −1, it has 3 F at 1.98 to 2.12 Å, where Li had 4 F at 1.84 to 1.96 Å (of which 1 F is now 3.57 Å away), and one F atom has moved 1.8 Å away from the defect's site.", "HSE06 often makes so wide a gap too narrow, by a few tenths of an eV or, in the widest, by over 2 eV, so levels may lie further from one edge or both than is given, and one just inside the true gap may be missed."], "on_the_method": {"known_error": "Twenty donors' levels were 0.13 eV from measured ones on average, but the eight deeper than 0.1 eV were 0.3 off and the worst 1.2."}}, "run_times": {"this_property": ["Our DFT code, r²SCAN single point (32 atoms, 24 k-points): 24 s on 4 vCPUs (Intel Xeon).", "Our DFT code, HSE06 single point with band energies (32 atoms, 12 k-points, bands at 3 k-points): 2.0 min on 16 vCPUs (Intel Xeon).", "Our DFT code, r²SCAN single point with band energies (32 atoms, 48 k-points, bands at 4 k-points): 14 s on 16 vCPUs (Intel Xeon).", "Our DFT code, r²SCAN DFPT Γ-point phonons, permittivity and Born charges with their ground state (32 atoms, 24 k-points, further k-points of its own for the field's response): 87 s on 16 vCPUs (AMD EPYC).", "pydefect, finite-size charge corrections, 25 runs: 2 to 4 s each on 4 vCPUs (AMD EPYC), summing to 57 s.", "Its runs, timed or not, include those on the perfect crystal, and the semilocal search for the defect's structures."]}}